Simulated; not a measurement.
{"formula": "Ca2Rh2As", "space_group": "C2/c", "property": "relaxed structure and formation energy", "method": {"name": "r²SCAN", "program": "dft", "known_error": "On compounds other than oxides and halides in our tests, it missed measured formation enthalpies by 0.06 eV per atom and volumes by 1.6% on average. Its competing phases and elements may have used any of our builds. Put on one zero, their energies agreed within 0.13 meV per atom in nine of ten, but about one magnetic run in fifty ended in another state."}, "notes": ["A learned potential took the relaxation's first steps, and DFT finished it. No distortion of lower symmetry was looked for, except any that an order of spins or orbitals brings, so the crystal may be unstable against one.", "The hull is built from a list of measured and predicted phases of these elements, in the same method. Most of those were relaxed by a learned potential and then loosely by DFT, which in a few left the potential's cell as it was.", "In our tests the cohesive energies of 22 transition metals missed by 0.4 eV per atom on average, and a compound carries its elements' errors in proportion.", "The states at the Fermi level are averaged over about 0.1 eV.", "The formation energy is relative to fcc Ca, fcc Rh and black As (not its usual form).", "Our list of phases has no other structure of this formula, so none was compared."], "structure": {"cell": {"a": 9.7, "b": 5.642, "c": 7.59, "beta": 101.94}, "sites": [["Ca", "8f", 0.149, 0.1335, 0.1485], ["Rh", "8f", 0.1263, 0.3649, 0.5029], ["As", "4e", 0, 0.6069, 0.25]], "relaxed_in": "r²SCAN", "before_relaxation": {"source": "a calculated one from the Open Quantum Materials Database", "space_group": "C2/c", "cell": {"a": 9.782, "b": 5.666, "c": 7.629, "beta": 101.92}, "sites": [["Ca", "8f", 0.1492, 0.1326, 0.1494], ["Rh", "8f", 0.1268, 0.3656, 0.5027], ["As", "4e", 0, 0.6088, 0.25]]}}, "values": {"formation_energy_eV_per_atom": -0.808, "energy_above_hull_meV_per_atom": 56, "cohesive_energy_eV_per_atom": 4.39, "band_gap_eV": 0.0, "states_at_fermi_level_per_eV_per_atom": 0.19, "unenhanced_sommerfeld_coefficient_mJ_per_K2_per_mol_of_atoms": 0.44, "density_g_per_cm3": 5.9, "volume_Å3_per_atom": 20.32, "magnetic_order": "none", "dimensions_of_bonding": 3, "is_polar": false, "nearest_neighbours_Å": {"Rh–As": 2.45, "Ca–Rh": 2.98}, "neighbours": {"Ca": "6 Rh at 2.98 to 3.07 Å, 4 As at 3.21 to 3.46 Å and 5 Ca at 3.53 to 3.61 Å", "Rh": "2 As at 2.45 and 2.47 Å (108° apart), 2 Rh at 2.74 and 2.88 Å and 6 Ca at 2.98 to 3.07 Å", "As": "4 Rh (2 at 2.45 and 2 at 2.47 Å) and 8 Ca at 3.21 to 3.46 Å"}, "lowest_mixture_of_other_formulas": [{"formula": "Ca3Rh2As2", "space_group": "Pbcm", "share_of_atoms": 0.7, "formation_energy_eV_per_atom": -1.043, "structure_is_from": "Alexandria"}, {"formula": "CaRh2", "space_group": "P6_3/mmc", "share_of_atoms": 0.3, "formation_energy_eV_per_atom": -0.448, "structure_is_by_analogy": true}], "energy_above_that_mixture_meV_per_atom": 56}, "notes_on_the_results": {"notes": ["Through its 4 As, Ca shares edges with 6 Ca, and corners with 16 Ca (Ca–As–Ca 73 to 177°). That count leaves out Rh.", "The relaxed crystal is itself among the listed phases, one from OQMD.", "No lower state came from starting with parallel spins.", "It has no gap, as the valence and conduction bands overlap, by at least 0.45 eV."]}, "run_times": {"relaxation_and_ground_state": ["The learned potential PET-MAD, first guess at the structure, which DFT may not use (10 atoms): 11 s on 4 vCPUs (AMD EPYC).", "r²SCAN single point, 2 runs (10 atoms): 12 s (48 k-points, spin-polarised) and 12 s (192 k-points, light settings) on 4 vCPUs (AMD EPYC).", "r²SCAN single point, 3 runs (10 atoms): from 10 s (192 k-points, spin-polarised, light settings) to 13 s (450 k-points) on 16 vCPUs (AMD EPYC), summing to 33 s.", "r²SCAN relaxation (10 atoms, 192 k-points, 5 steps): 18 s on 16 vCPUs (AMD EPYC).", "r²SCAN single point with band energies, 3 runs (10 atoms, 240 k-points): from 8 s (bands at 55 k-points) to 23 s (bands at 297 k-points) on 16 vCPUs (AMD EPYC), summing to 40 s.", "Together these used 27 vCPU-minutes."]}}